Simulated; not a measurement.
{"formula": "Bi2WO4(TeO3)2", "space_group": "C2/c", "property": "point defect", "of": {"defect": "Sn on Bi's site"}, "method": {"name": "r²SCAN+rVV10 supercell at one k-point, searched from several starting structures in PBEsol, relaxed in VASP, given its energies by single points in our DFT code, corrected for its size, and set against HSE06's band edges", "program": "VASP 6.6.1 for the supercells' structures, with our DFT code for their energies, our DFT code for the band edges and the permittivity, and pydefect 0.10.1 for the correction", "known_error": "Twenty donors' levels were 0.15 eV from measured ones on average, but the seven deeper than 0.1 eV were 0.4 off and the worst 1.4; formation energies were 0.5 eV off for Schottky and Frenkel pairs, nearly all in halides, and a like calculation of neutral oxygen vacancies was 0.8 eV off. All those tests but the oxygen vacancies' had VASP's energies for the supercells, and not our DFT code's. The cells weren't relaxed again in our DFT code, which would usually change the energies only slightly. A capture's relaxation and emission peak are more sensitive to that."}, "notes": ["Charges from +1 to −1 were calculated, in a supercell of 90 atoms whose images lie 10.4 Å apart. There, at one mean-value k-point, away from Γ, VASP relaxed nine defect structures with PBEsol, and then, with r²SCAN+rVV10, the best at each charge that the defect held. A relaxation stops, often at its first step in the second functional, once it is predicted to gain under 4 meV more in the first or 8 meV in the second, and that gain is counted. One that runs out of steps may have up to 50 meV left. The size correction (after Kumagai and Oba) uses a static permittivity of 17 to 32 by axis.", "Only the nearest neighbours are listed, so longer bonds may be left out. In such a compound of Bi and W, HSE06's gap may be too wide as well as too narrow, and the levels' depths err with it. The edges' error also passes into the formation energies of charged states, and of those with a shallow or localised carrier.", "The remaining notes are on the crystal's structure and ground state.", "Without spin–orbit coupling, a wide gap in r²SCAN+rVV10 of an oxide of Bi is typically within about 10% of the measured edge of absorption.", "With spin–orbit coupling a gap in r²SCAN+rVV10 is usually too narrow, so it needn't be nearer the real one than the gap without."], "caution": "Some of these results are doubtful; see the notes after them.", "structure": {"cell": {"a": 12.478, "b": 5.584, "c": 12.224, "beta": 91.19}, "sites": [["Bi", "8f", 0.0921, 0.2443, 0.0463], ["W", "4e", 0, 0.8142, 0.25], ["Te", "8f", 0.1928, 0.2682, 0.3581], ["O", "8f", 0.0021, 0.0961, 0.8998], ["O", "8f", 0.0761, 0.3942, 0.4383], ["O", "8f", 0.1101, 0.3849, 0.7409], ["O", "8f", 0.1156, 0.1096, 0.2453], ["O", "8f", 0.2186, -0.0024, 0.4499]], "relaxed_in": "r²SCAN+rVV10", "starting_structure": "a calculated one from the Materials Project"}, "values": {"host_band_gap_eV": 3.9, "stable_charges": [1, -1], "transition_levels": [{"charges": "+1/-1", "above_valence_band_eV": 2.1, "below_conduction_band_eV": 1.81}], "formation_energy_with_fermi_level_at_valence_band_top_eV": {"+1": -0.38, "0": 1.84, "-1": 3.82}, "formation_energy_with_fermi_level_in_mid_gap_eV": 1.58, "growth_for_these_energies": {"favours_the_defect": "most", "chemical_potentials_from_elements_at_0_K_eV": {"Sn": -2.45, "Bi": -1.31}, "in_equilibrium_with": ["elemental Te", "solid SnO₂ from the Materials Project", "solid SnTe₃O₈ from the Materials Project", "solid Bi₂W₃O₁₀(TeO₃)₂ from the Materials Project"]}, "capture_of_a_carrier": {"charge_before": -1, "captures": "hole", "zero_phonon_line_eV": 1.98, "relaxation_energy_eV": 0.86, "mean_phonon_energy_meV": 52, "huang_rhys_factor": 16.7, "classical_barrier_to_nonradiative_capture_eV": 0.37, "emission_peak_if_radiative_eV": 1.12, "emission_width_at_300_K_eV": 0.57}}, "ground_state": {"method": "r²SCAN+rVV10", "program": "our DFT code", "energy_above_hull_meV_per_atom": 0, "magnetic_order": "none"}, "notes_on_the_results": {"notes": ["Aligned by the mean electrostatic potential, HSE06's valence-band top lies 0.50 eV below r²SCAN+rVV10's, and its conduction-band bottom 0.35 eV above r²SCAN+rVV10's, whose gap is 3.06 eV with the supercell's settings. These values leave out spin–orbit coupling, which narrows the ground state's gap by 0.27 eV. Unless it is said below, a deep level stays put while those edges move, so its depth changes by that edge's shift.", "The formation energies and levels are from single points in our DFT code with r²SCAN+rVV10, at the same k-point, on the structures that VASP relaxed: the perfect cell's and the defect's at charges of +1, 0 and −1. The elements' energies are our DFT code's too, as the chemical potentials are. The structures, the spins, the orbitals that decide which states count and the relaxation that follows a capture are VASP's. So are r²SCAN's own gap and band edges above.", "The level (+1/−1) takes more than one electron at once (negative U), and there the charge 0 lies 0.12 eV higher.", "At a charge of −1, it has 6 O at 2.24 to 2.66 Å, where Bi had 6 O at 2.25 to 2.56 Å. At a charge of +1, it has 6 O at 2.07 to 2.26 Å, where Bi had 6 O at 2.25 to 2.56 Å, and lies 0.3 Å off the site.", "At a charge of −1 the defect can capture a hole from the valence-band top, which frees 1.98 eV. The atoms then move, by 3.7 amu^½ Å in mass-weighted distance, and give 0.86 eV to phonons, so the emission peaks at 1.12 eV. Of that relaxation, 0.25 eV is the correction for the cell's size, mostly for the ions' polarisation beyond it. The motion and its forces are only those within the cell. By the forces that set off that motion, the phonons' mean energy is 52 meV, and so the Huang–Rhys factor is 17. That makes the band 0.50 eV wide at half its height in the cold, and 0.57 eV at 300 K. The two states' parabolas cross 0.37 eV up, which is the classical barrier to capture without light. Any error in HSE06's gap passes into these energies. This capture is at the level (0/−1), 1.98 eV above the valence-band top and 1.92 eV below the conduction-band bottom. That isn't among the levels above, since the state at a charge of 0 misses being stable by 0.12 eV where it comes nearest. In that state, with one unpaired electron and 45% of the atoms' spin on one Sn, it has 6 O at 2.11 to 2.55 Å, where Bi had 6 O at 2.25 to 2.56 Å. Stiff modes rule the phonons' mean energy, so the Huang–Rhys factor is a lower bound. In our tests in GaN, this method's emission peaks were 0.15 to 0.9 eV too low.", "O₂ is taken as no richer than at 1000 K and 1 bar, and all else is at 0 K. With the Fermi level less than 0.38 eV above the valence-band top, or less than 0.09 eV below the conduction-band bottom, its energy is below zero, so it would form until it had pushed the Fermi level back.", "The remaining notes are on the crystal's structure and ground state.", "The ground state's band edges weren't searched for again with spin–orbit coupling, so its gap with that may be too wide."]}, "run_times": {"this_property": ["Our DFT code, r²SCAN single point (30 atoms, 24 k-points): 17 s on 4 vCPUs (AMD EPYC).", "Our DFT code, r²SCAN single point (30 atoms, 108 k-points): 17 s on 16 vCPUs (AMD EPYC).", "Our DFT code, r²SCAN single point with band energies, 2 runs (30 atoms, 24 k-points): 10 s (bands at 44 k-points) and 10 s (bands at 12 k-points) on 16 vCPUs (AMD EPYC).", "Our DFT code, HSE06 single point with band energies (30 atoms, 24 k-points, bands at 1 k-point): 2.9 min on 16 vCPUs (AMD EPYC).", "Our DFT code, r²SCAN single point with band energies (30 atoms, 60 k-points, bands at 4 k-points): 19 s on 16 vCPUs (Intel Xeon).", "Our DFT code, r²SCAN DFPT Γ-point phonons, permittivity and Born charges with their ground state (30 atoms, 24 k-points, further k-points of its own for the field's response): 1.8 min on 16 vCPUs (Intel Xeon).", "pydefect, finite-size charge corrections, 11 runs: 2 to 5 s each on 4 vCPUs, summing to 26 s.", "Our DFT code, r²SCAN+rVV10 single point, 4 runs (90 atoms, 1 k-point): from 43 s (charged cell) to 97 s on 4 vCPUs (Intel Xeon), summing to 4.3 min.", "Our DFT code, r²SCAN+rVV10 single point with band energies (30 atoms, 60 k-points, bands at 4 k-points): 68 s on 4 vCPUs (Intel Xeon).", "Its runs, timed or not, include those on the perfect crystal, and any on an element, but not those behind its hull of competing phases."]}}